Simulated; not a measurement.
{"formula": "Ca2FeAlO5", "space_group": "Pnma", "property": "effective masses", "method": {"name": "r²SCAN+U without spin–orbit coupling or phonons, as the bare bands' conductivity masses, averaged over each edge's carriers at 300 K", "program": "The DFT code and BoltzTraP2 26.3.1"}, "notes": ["A carrier's mass is the harmonic mean over directions.", "The distance to the next band is the least at one k-point, among the states within 0.1 eV of the edge.", "The moments are held in their order, which a real crystal may have lost at 300 K. Another order, even of nearly the same energy, can halve or double a heavy mass.", "Values are capped at 50 mₑ. A heavier mass is only rough, and the interpolation's noise can make it far too light.", "These masses can depend strongly on the U, and with the same U two codes differed by a quarter in one of our tests. Real carriers in such a crystal may hop as small polarons, which are left out.", "Coordinates of k are in the reciprocal axes of the conventional cell.", "The remaining notes are on the crystal's structure and ground state.", "In our tests on oxides, the gap in r²SCAN with a U missed measured ones by 0.5 eV on average, and was about as often too wide as too narrow.", "r²SCAN+U can choose the wrong magnetic order, or give one to a crystal that really has none."], "caution": "Some of these results are doubtful; see the notes after them.", "structure": {"cell": {"a": 5.231, "b": 14.987, "c": 5.344}, "sites": [["Ca", "8d", 0.0065, 0.1047, 0.4811], ["Fe", "4c", 0.057, 0.25, 0.937], ["Al", "4a", 0, 0, 0], ["O", "4c", 0.42, 0.25, 0.8937], ["O", "8d", 0.0109, 0.6347, 0.9512], ["O", "8d", 0.2496, 0.5089, 0.2505]], "relaxed_in": "r²SCAN+U (U = 2.5 eV on Fe)", "starting_structure": "a calculated one from the Materials Project"}, "values": {"electron_mass_mₑ": 42, "electron_masses_by_direction_mₑ": {"along c": 26, "along a": 38, "along b": "over 50"}, "electron_density_of_states_mass_mₑ": 23, "effective_density_of_conduction_states_at_300_K_per_cm3": 2.7e+21, "conduction_bottom_at": "zone-boundary point k = (0.5, 0, 0.5)", "distance_to_the_next_conduction_band_of_its_spin_eV": 0.0, "hole_mass_mₑ": 1.3, "hole_masses_by_direction_mₑ": {"along a": 0.73, "along c": 1.1, "along b": "over 50"}, "hole_density_of_states_mass_mₑ": 2.9, "effective_density_of_valence_states_at_300_K_per_cm3": 1.3e+20, "valence_top_at": "Γ", "distance_to_the_next_valence_band_of_its_spin_eV": 0.0}, "ground_state": {"method": "r²SCAN+U", "program": "dft", "energy_above_hull_meV_per_atom": 12, "magnetic_order": "antiferromagnetic"}, "notes_on_the_results": {"notes": ["Electrons, whose edge lies at the zone-boundary point k = (0.5, 0, 0.5): 25.5 mₑ along c, 37.5 along a and 180 along b, with a harmonic mean of 42.0. Their density-of-states mass, with all bands and valleys, is 22.6 mₑ. Two bands of one spin meet at the edge, to within 5 meV.", "Holes, whose edge lies at Γ: 0.73 mₑ along a, 1.13 along c and over 100000 along b, with a harmonic mean of 1.33. Their density-of-states mass, with all bands and valleys, is 2.94 mₑ. Two bands of one spin meet at the edge, to within 5 meV.", "The remaining notes are on the crystal's structure and ground state.", "The crystal lies 12 meV per atom above another structure of this formula, one from the Materials Project in space group Ima2."], "on_the_method": {"known_error": "We have no test on magnets or on bands as narrow as its electrons', whose masses depend strongly on the functional and the U, and whose real carriers often hop as small polarons."}}, "run_times": {"this_property": ["r²SCAN+U single point with band energies, 6 runs (36 atoms, 100 k-points, spin-polarised): from 34 s (bands at 2 k-points) to 4.8 min (bands at 320 k-points) on 16 vCPUs, summing to 14 min.", "BoltzTraP2, band interpolation and Boltzmann transport (36 atoms, 26 bands, 451 irreducible k-points): 7 s on 4 vCPUs (AMD EPYC).", "Together these used 3.8 vCPU-hours."]}}